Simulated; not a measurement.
{"material": "amorphous Hf₀.₇Sr₀.₃O₁.₇ on 4H-SiC", "family": "amorphous insulators on GaN and silicon carbide", "design": {"channel": "4H-SiC", "host": "Hf", "guest": "Sr", "share": 0.3, "nitrogen": 0}, "what": "one periodic stack of amorphous Hf₀.₇Sr₀.₃O₁.₇ and 4H-SiC(0001), with two interfaces", "formula": "Hf24Sr10C120H24O70Si120", "method": "Quenched from the melt with the learned potential PET-MAD, and partly relaxed in r²SCAN with the channel's inner planes held. The barriers use this stack's line-up, HSE06 edges for the channel, and dielectric-dependent PBE0 edges for the vibrating glass. The channel is two mirrored halves, whose backs are capped with hydrogen and face each other across a gap.", "check_against_measurements": {"summary": "Barriers for holes were compared with 18 photoemission values from three groups, mostly of simple oxides on GaN. A change of insulator within one group's values was 0.63 eV off, against 1.03 eV for predicting no change, but among the metal oxides alone it was hardly better than predicting no change. Barriers for electrons failed the same check (1.6 eV off, no better than no change), and oxynitrides, the interface's own dipole and the other properties are unchecked.", "properties": {"barrier for holes": {"bar": "missed, with an error in a change of 0.63 eV, where 0.5 was allowed and predicting no change gives 1.03", "least_change_taken_as_resolved": "0.65 eV"}}, "failed": {"barrier for electrons": "an error in a change of 1.63 eV, against a bar of 0.50 and 1.60 for predicting no change"}}, "known_limit": "Against 12 measured cases on GaN and SiC, ten of this method's conduction edges were within about 0.8 eV, as often high as low. MgO's was about 3 eV too low, and that of an oxide of Al and Ti 1.5 eV too high. So a change in the barrier for electrons between insulators was no better than predicting none.", "caveats": ["By our own rule, a cell is partly crystallised if its cations' strongest Bragg peak is over half a perfect crystal's. Glassy ones have 0.15 to 0.4 of it, and some lie between.", "The hybrid's gaps of these glasses can miss those of real films by about 2 eV either way. Silica's is 9.9 eV against a measured 8.9 (Afanas'ev and Stesmans, 2000), and MgO's barriers on GaN are 2.3 eV for holes and 0.1 for electrons, against a measured 1.2 and 2.8 (Supardan and colleagues, 2019)."], "against_photoemission": "This very pair wasn't compared. In the check's HfO₂ on 4H-SiC, the insulator's conduction edge over the channel's valence edge is 0.23 eV above one group's measured value, and the barrier for holes is 0.57 eV above one group's measured value. This design may miss by another amount.", "quench_ps": 14.1, "partly_crystallised": false, "strongest_bragg_peak_of_the_cations": 0.237, "barriers_ev": {"electrons": 0.97, "holes": 1.96}, "r2scan_gap_at_one_k_point_ev": 1.155, "largest_force_left_ev_angstrom": 0.123, "structure_from_learned_potential": {"lattice_angstrom": [[9.228, 5.328, 0.0], [-9.228, 5.328, 0.0], [0.0, 0.0, 44.57]], "sites_fractional": [["Si", 0.9991, 0.4927, 0.618], ["Si", 0.1655, 0.8313, 0.6176], ["Si", 0.003, 0.001, 0.6163], ["Si", 0.1682, 0.3317, 0.6167], ["Si", 0.3309, 0.6644, 0.6156], ["Si", 0.337, 0.1687, 0.6156], ["Si", 0.4996, 0.5068, 0.6145], ["Si", 0.6653, 0.8345, 0.6154], ["Si", 0.4946, 0.997, 0.6146], ["Si", 0.6684, 0.3343, 0.6053], ["Si", 0.834, 0.6719, 0.6174], ["Si", 0.8347, 0.1663, 0.6151], ["C", 0.1636, 0.6635, 0.6024], ["C", 0.331, 0.999, 0.6011], ["C", 0.1688, 0.1657, 0.6014], ["C", 0.3326, 0.4998, 0.6005], ["C", 0.499, 0.8325, 0.6009], ["C", 0.5019, 0.3383, 0.6005], ["C", 0.6687, 0.67, 0.6013], ["C", 0.8337, 0.9991, 0.6015], ["C", 0.6656, 0.1648, 0.6004], ["C", 0.836, 0.5038, 0.6023], ["C", 1.0, 0.8329, 0.6019], ["C", 0.9998, 0.3311, 0.6012], ["Si", 0.1661, 0.6659, 0.5595], ["Si", 0.3316, 0.9988, 0.5589], ["Si", 0.1664, 0.1659, 0.5591], ["Si", 0.3327, 0.5001, 0.5586], ["Si", 0.4994, 0.8326, 0.5586], ["Si", 0.4991, 0.3342, 0.5575], ["Si", 0.6674, 0.6681, 0.5587], ["Si", 0.8339, 0.9998, 0.5588], ["Si", 0.6665, 0.1655, 0.5575], ["Si", 0.8353, 0.5022, 0.5582], ["Si", 0.0001, 0.8336, 0.5593], ["Si", 0.0008, 0.3333, 0.559], ["C", 0.1667, 0.5, 0.5444], ["C", 0.3333, 0.8333, 0.5444], ["C", 0.1667, 1.0, 0.5444], ["C", 0.3333, 0.3333, 0.5444], ["C", 0.5, 0.6667, 0.5444], ["C", 0.5, 0.1667, 0.5444], ["C", 0.6667, 0.5, 0.5444], ["C", 0.8333, 0.8333, 0.5444], ["C", 0.6667, 1.0, 0.5444], ["C", 0.8333, 0.3333, 0.5444], ["C", 0.0, 0.6667, 0.5444], ["C", 0.0, 0.1667, 0.5444], ["Si", 0.1667, 0.5, 0.5019], ["Si", 0.3333, 0.8333, 0.5019], ["Si", 0.1667, 1.0, 0.5019], ["Si", 0.3333, 0.3333, 0.5019], ["Si", 0.5, 0.6667, 0.5019], ["Si", 0.5, 0.1667, 0.5019], ["Si", 0.6667, 0.5, 0.5019], ["Si", 0.8333, 0.8333, 0.5019], ["Si", 0.6667, 1.0, 0.5019], ["Si", 0.8333, 0.3333, 0.5019], ["Si", 0.0, 0.6667, 0.5019], ["Si", 0.0, 0.1667, 0.5019], ["C", 0.1667, 0.6667, 0.4877], ["C", 0.3333, 0.0, 0.4877], ["C", 0.1667, 0.1667, 0.4877], ["C", 0.3333, 0.5, 0.4877], ["C", 0.5, 0.8333, 0.4877], ["C", 0.5, 0.3333, 0.4877], ["C", 0.6667, 0.6667, 0.4877], ["C", 0.8333, 0.0, 0.4877], ["C", 0.6667, 0.1667, 0.4877], ["C", 0.8333, 0.5, 0.4877], ["C", 0.0, 0.8333, 0.4877], ["C", 0.0, 0.3333, 0.4877], ["Si", 0.1667, 0.6667, 0.4454], ["Si", 0.3333, 0.0, 0.4454], ["Si", 0.1667, 0.1667, 0.4454], ["Si", 0.3333, 0.5, 0.4454], ["Si", 0.5, 0.8333, 0.4454], ["Si", 0.5, 0.3333, 0.4454], ["Si", 0.6667, 0.6667, 0.4454], ["Si", 0.8333, 0.0, 0.4454], ["Si", 0.6667, 0.1667, 0.4454], ["Si", 0.8333, 0.5, 0.4454], ["Si", 0.0, 0.8333, 0.4454], ["Si", 0.0, 0.3333, 0.4454], ["C", 1.0, 0.5, 0.4314], ["C", 0.1667, 0.8333, 0.4314], ["C", 0.0, 0.0, 0.4314], ["C", 0.1667, 0.3333, 0.4314], ["C", 0.3333, 0.6667, 0.4314], ["C", 0.3333, 0.1667, 0.4314], ["C", 0.5, 0.5, 0.4314], ["C", 0.6667, 0.8333, 0.4314], ["C", 0.5, 1.0, 0.4314], ["C", 0.6667, 0.3333, 0.4314], ["C", 0.8333, 0.6667, 0.4314], ["C", 0.8333, 0.1667, 0.4314], ["Si", 1.0, 0.5, 0.3889], ["Si", 0.1667, 0.8333, 0.3889], ["Si", 0.0, 0.0, 0.3889], ["Si", 0.1667, 0.3333, 0.3889], ["Si", 0.3333, 0.6667, 0.3889], ["Si", 0.3333, 0.1667, 0.3889], ["Si", 0.5, 0.5, 0.3889], ["Si", 0.6667, 0.8333, 0.3889], ["Si", 0.5, 1.0, 0.3889], ["Si", 0.6667, 0.3333, 0.3889], ["Si", 0.8333, 0.6667, 0.3889], ["Si", 0.8333, 0.1667, 0.3889], ["C", 0.1667, 0.6667, 0.3747], ["C", 0.3333, 0.0, 0.3747], ["C", 0.1667, 0.1667, 0.3747], ["C", 0.3333, 0.5, 0.3747], ["C", 0.5, 0.8333, 0.3747], ["C", 0.5, 0.3333, 0.3747], ["C", 0.6667, 0.6667, 0.3747], ["C", 0.8333, 0.0, 0.3747], ["C", 0.6667, 0.1667, 0.3747], ["C", 0.8333, 0.5, 0.3747], ["C", 0.0, 0.8333, 0.3747], ["C", 0.0, 0.3333, 0.3747], ["H", 0.1667, 0.6667, 0.3507], ["H", 0.3333, 0.0, 0.3507], ["H", 0.1667, 0.1667, 0.3507], ["H", 0.3333, 0.5, 0.3507], ["H", 0.5, 0.8333, 0.3507], ["H", 0.5, 0.3333, 0.3507], ["H", 0.6667, 0.6667, 0.3507], ["H", 0.8333, 0.0, 0.3507], ["H", 0.6667, 0.1667, 0.3507], ["H", 0.8333, 0.5, 0.3507], ["H", 0.0, 0.8333, 0.3507], ["H", 0.0, 0.3333, 0.3507], ["Si", 0.9961, 0.5047, 0.9987], ["Si", 0.1666, 0.8398, 0.9997], ["Si", 0.9932, 0.999, 0.0003], ["Si", 0.1666, 0.336, 0.0089], ["Si", 0.3236, 0.6621, 0.9983], ["Si", 0.3368, 0.1726, 0.999], ["Si", 0.5009, 0.5043, 0.0009], ["Si", 0.6664, 0.8371, 0.9997], ["Si", 0.4966, 0.9995, 0.9992], ["Si", 0.6639, 0.3372, 0.9987], ["Si", 0.8333, 0.6673, 0.9999], ["Si", 0.8343, 0.1702, 0.9997], ["C", 0.1627, 0.6696, 0.0134], ["C", 0.333, 0.0051, 0.0141], ["C", 0.1651, 0.1665, 0.0132], ["C", 0.3333, 0.5021, 0.0152], ["C", 0.495, 0.8306, 0.0131], ["C", 0.4992, 0.3366, 0.0144], ["C", 0.6674, 0.6701, 0.0139], ["C", 0.8317, 0.0036, 0.0149], ["C", 0.666, 0.1693, 0.0127], ["C", 0.8308, 0.5003, 0.0143], ["C", 0.9984, 0.8357, 0.0143], ["C", 0.0002, 0.3387, 0.014], ["Si", 0.1659, 0.6678, 0.0559], ["Si", 0.3337, 0.0009, 0.0562], ["Si", 0.1666, 0.1656, 0.0571], ["Si", 0.3342, 0.5014, 0.0576], ["Si", 0.4988, 0.8329, 0.0557], ["Si", 0.5005, 0.3336, 0.0564], ["Si", 0.6673, 0.6674, 0.0563], ["Si", 0.8323, 0.0, 0.0566], ["Si", 0.6661, 0.1668, 0.0557], ["Si", 0.8329, 0.5003, 0.0563], ["Si", 0.9994, 0.8332, 0.0564], ["Si", 0.9993, 0.3345, 0.0573], ["C", 0.1667, 0.5, 0.0705], ["C", 0.3333, 0.8333, 0.0705], ["C", 0.1667, 1.0, 0.0705], ["C", 0.3333, 0.3333, 0.0705], ["C", 0.5, 0.6667, 0.0705], ["C", 0.5, 0.1667, 0.0705], ["C", 0.6667, 0.5, 0.0705], ["C", 0.8333, 0.8333, 0.0705], ["C", 0.6667, 1.0, 0.0705], ["C", 0.8333, 0.3333, 0.0705], ["C", 0.0, 0.6667, 0.0705], ["C", 0.0, 0.1667, 0.0705], ["Si", 0.1667, 0.5, 0.113], ["Si", 0.3333, 0.8333, 0.113], ["Si", 0.1667, 1.0, 0.113], ["Si", 0.3333, 0.3333, 0.113], ["Si", 0.5, 0.6667, 0.113], ["Si", 0.5, 0.1667, 0.113], ["Si", 0.6667, 0.5, 0.113], ["Si", 0.8333, 0.8333, 0.113], ["Si", 0.6667, 1.0, 0.113], ["Si", 0.8333, 0.3333, 0.113], ["Si", 0.0, 0.6667, 0.113], ["Si", 0.0, 0.1667, 0.113], ["C", 0.1667, 0.6667, 0.1271], ["C", 0.3333, 0.0, 0.1271], ["C", 0.1667, 0.1667, 0.1271], ["C", 0.3333, 0.5, 0.1271], ["C", 0.5, 0.8333, 0.1271], ["C", 0.5, 0.3333, 0.1271], ["C", 0.6667, 0.6667, 0.1271], ["C", 0.8333, 0.0, 0.1271], ["C", 0.6667, 0.1667, 0.1271], ["C", 0.8333, 0.5, 0.1271], ["C", 0.0, 0.8333, 0.1271], ["C", 0.0, 0.3333, 0.1271], ["Si", 0.1667, 0.6667, 0.1695], ["Si", 0.3333, 0.0, 0.1695], ["Si", 0.1667, 0.1667, 0.1695], ["Si", 0.3333, 0.5, 0.1695], ["Si", 0.5, 0.8333, 0.1695], ["Si", 0.5, 0.3333, 0.1695], ["Si", 0.6667, 0.6667, 0.1695], ["Si", 0.8333, 0.0, 0.1695], ["Si", 0.6667, 0.1667, 0.1695], ["Si", 0.8333, 0.5, 0.1695], ["Si", 0.0, 0.8333, 0.1695], ["Si", 0.0, 0.3333, 0.1695], ["C", 1.0, 0.5, 0.1835], ["C", 0.1667, 0.8333, 0.1835], ["C", 0.0, 0.0, 0.1835], ["C", 0.1667, 0.3333, 0.1835], ["C", 0.3333, 0.6667, 0.1835], ["C", 0.3333, 0.1667, 0.1835], ["C", 0.5, 0.5, 0.1835], ["C", 0.6667, 0.8333, 0.1835], ["C", 0.5, 1.0, 0.1835], ["C", 0.6667, 0.3333, 0.1835], ["C", 0.8333, 0.6667, 0.1835], ["C", 0.8333, 0.1667, 0.1835], ["Si", 1.0, 0.5, 0.226], ["Si", 0.1667, 0.8333, 0.226], ["Si", 0.0, 0.0, 0.226], ["Si", 0.1667, 0.3333, 0.226], ["Si", 0.3333, 0.6667, 0.226], ["Si", 0.3333, 0.1667, 0.226], ["Si", 0.5, 0.5, 0.226], ["Si", 0.6667, 0.8333, 0.226], ["Si", 0.5, 1.0, 0.226], ["Si", 0.6667, 0.3333, 0.226], ["Si", 0.8333, 0.6667, 0.226], ["Si", 0.8333, 0.1667, 0.226], ["C", 0.1667, 0.6667, 0.2401], ["C", 0.3333, 0.0, 0.2401], ["C", 0.1667, 0.1667, 0.2401], ["C", 0.3333, 0.5, 0.2401], ["C", 0.5, 0.8333, 0.2401], ["C", 0.5, 0.3333, 0.2401], ["C", 0.6667, 0.6667, 0.2401], ["C", 0.8333, 0.0, 0.2401], ["C", 0.6667, 0.1667, 0.2401], ["C", 0.8333, 0.5, 0.2401], ["C", 0.0, 0.8333, 0.2401], ["C", 0.0, 0.3333, 0.2401], ["H", 0.1667, 0.6667, 0.2641], ["H", 0.3333, 0.0, 0.2641], ["H", 0.1667, 0.1667, 0.2641], ["H", 0.3333, 0.5, 0.2641], ["H", 0.5, 0.8333, 0.2641], ["H", 0.5, 0.3333, 0.2641], ["H", 0.6667, 0.6667, 0.2641], ["H", 0.8333, 0.0, 0.2641], ["H", 0.6667, 0.1667, 0.2641], ["H", 0.8333, 0.5, 0.2641], ["H", 0.0, 0.8333, 0.2641], ["H", 0.0, 0.3333, 0.2641], ["O", 0.9479, 0.6702, 0.9091], ["Hf", 0.8452, 0.8559, 0.6827], ["O", 0.9854, 0.0837, 0.7819], ["O", 0.3533, 0.4409, 0.9049], ["Sr", 0.2396, 0.0328, 0.6877], ["O", 0.973, 0.8428, 0.7154], ["O", 0.0007, 0.3764, 0.8054], ["O", 0.4113, 0.9503, 0.8093], ["O", 0.5011, 0.9989, 0.6507], ["O", 0.65, 0.4792, 0.9098], ["O", 0.8299, 0.6771, 0.6545], ["O", 0.3962, 0.6916, 0.8502], ["O", 0.1466, 0.6662, 0.7987], ["O", 0.7436, 0.8871, 0.8471], ["Hf", 0.3467, 0.7428, 0.8092], ["O", 0.0137, 0.8999, 0.8508], ["O", 0.4605, 0.2624, 0.7247], ["O", 0.6611, 0.9835, 0.909], ["Hf", 0.929, 0.0357, 0.8669], ["O", 0.4851, 0.834, 0.7035], ["O", 0.1368, 0.1934, 0.8422], ["Hf", 0.7323, 0.6264, 0.7425], ["O", 0.5072, 0.5206, 0.6512], ["O", 0.9976, 0.9937, 0.6534], ["Hf", 0.3192, 0.479, 0.8594], ["O", 0.2713, 0.9576, 0.7454], ["O", 0.6784, 0.8519, 0.9636], ["O", 0.4551, 0.1958, 0.9091], ["O", 0.7191, 0.6016, 0.8123], ["O", 0.846, 0.6661, 0.9633], ["O", 0.3565, 0.8586, 0.9061], ["Hf", 0.0507, 0.4969, 0.7641], ["O", 0.1465, 0.1498, 0.7236], ["Sr", 0.0961, 0.3955, 0.9254], ["Hf", 0.0682, 0.9824, 0.7548], ["O", 0.9348, 0.5805, 0.8418], ["O", 0.8985, 0.5706, 0.7682], ["Sr", 0.0172, 0.6439, 0.6894], ["O", 0.2962, 0.6236, 0.9635], ["Hf", 0.3276, 0.3341, 0.7372], ["O", 0.6636, 0.6915, 0.7072], ["O", 0.1258, 0.4527, 0.868], ["O", 0.3295, 0.4487, 0.8138], ["Hf", 0.8205, 0.0237, 0.9337], ["Hf", 0.5246, 0.4339, 0.8039], ["O", 0.7535, 0.4844, 0.7177], ["Sr", 0.0146, 0.2699, 0.6909], ["Hf", 0.1165, 0.2813, 0.7989], ["O", 0.1678, 0.8588, 0.9632], ["Hf", 0.1954, 0.0477, 0.8301], ["O", 0.5985, 0.3094, 0.7783], ["O", 0.813, 0.0056, 0.702], ["O", 0.4915, 0.5075, 0.9647], ["O", 0.978, 0.4727, 0.6537], ["Hf", 0.3448, 0.9989, 0.9314], ["O", 0.184, 0.6562, 0.7342], ["O", 0.8838, 0.3896, 0.9004], ["Hf", 0.4661, 0.371, 0.9318], ["O", 0.9824, 0.1545, 0.9057], ["Sr", 0.5877, 0.9944, 0.8619], ["O", 0.3441, 0.1872, 0.9623], ["O", 0.3254, 0.0387, 0.8603], ["Sr", 0.1492, 0.7706, 0.875], ["O", 0.8948, 0.3377, 0.7401], ["O", 0.4813, 0.9922, 0.9632], ["O", 0.8576, 0.1828, 0.9637], ["O", 0.34, 0.6631, 0.6521], ["O", 0.6609, 0.8334, 0.6537], ["O", 0.1158, 0.905, 0.7954], ["Hf", 0.4674, 0.641, 0.681], ["O", 0.552, 0.0606, 0.7531], ["O", 0.8531, 0.8745, 0.9069], ["O", 0.8652, 0.17, 0.8495], ["O", 0.2658, 0.1861, 0.7774], ["O", 0.6608, 0.1947, 0.6975], ["Sr", 0.5946, 0.3725, 0.6739], ["O", 0.1612, 0.9626, 0.9113], ["Hf", 0.9881, 0.8433, 0.934], ["Sr", 0.7367, 0.9177, 0.7924], ["O", 0.6772, 0.2692, 0.8552], ["O", 0.9828, 0.9944, 0.9638], ["O", 0.1791, 0.3962, 0.7606], ["O", 0.5312, 0.5124, 0.7613], ["O", 0.9767, 0.4901, 0.9624], ["Hf", 0.8246, 0.4843, 0.9313], ["O", 0.1704, 0.3288, 0.652], ["O", 0.3704, 0.1919, 0.6509], ["O", 0.8165, 0.1525, 0.6513], ["O", 0.1636, 0.8315, 0.6538], ["Hf", 0.653, 0.0219, 0.6799], ["O", 0.3469, 0.477, 0.7071], ["O", 0.4207, 0.2181, 0.8203], ["O", 0.8607, 0.8018, 0.7696], ["Hf", 0.4949, 0.2512, 0.8649], ["Sr", 0.7578, 0.6652, 0.8683], ["Hf", 0.6865, 0.2844, 0.7374], ["O", 0.6576, 0.3535, 0.9623], ["Hf", 0.9424, 0.6908, 0.8038], ["O", 0.5018, 0.4415, 0.8538], ["Sr", 0.4784, 0.7437, 0.9277], ["Hf", 0.3783, 0.8368, 0.7393], ["O", 0.4564, 0.7654, 0.7724], ["Hf", 0.9078, 0.3744, 0.8549], ["Hf", 0.4193, 0.1051, 0.7781]]}, "structure_after_r2scan": {"lattice_angstrom": [[9.228, 5.328, 0.0], [-9.228, 5.328, 0.0], [0.0, 0.0, 44.57]], "sites_fractional": [["Si", 0.9971, 0.4927, 0.6171], ["Si", 0.1671, 0.8329, 0.6176], ["Si", 0.0031, 0.0009, 0.6159], ["Si", 0.1685, 0.3333, 0.6164], ["Si", 0.3323, 0.664, 0.6158], ["Si", 0.3386, 0.1698, 0.616], ["Si", 0.5007, 0.5059, 0.6139], ["Si", 0.6671, 0.8338, 0.615], ["Si", 0.4959, 0.9966, 0.6148], ["Si", 0.6684, 0.3333, 0.6045], ["Si", 0.835, 0.671, 0.6162], ["Si", 0.8369, 0.1667, 0.615], ["C", 0.1647, 0.6642, 0.6026], ["C", 0.3327, 0.9998, 0.6014], ["C", 0.1697, 0.1665, 0.6017], ["C", 0.3335, 0.5, 0.6004], ["C", 0.5, 0.8324, 0.6011], ["C", 0.5023, 0.3377, 0.6001], ["C", 0.6694, 0.6695, 0.6007], ["C", 0.8345, 0.9995, 0.6011], ["C", 0.6667, 0.1645, 0.6006], ["C", 0.835, 0.503, 0.6012], ["C", 0.0016, 0.8334, 0.6016], ["C", 0.0003, 0.3317, 0.6009], ["Si", 0.1665, 0.6659, 0.5597], ["Si", 0.3318, 0.9989, 0.5591], ["Si", 0.1667, 0.1658, 0.5593], ["Si", 0.3329, 0.5003, 0.5586], ["Si", 0.4994, 0.8324, 0.5588], ["Si", 0.4992, 0.3341, 0.5573], ["Si", 0.6675, 0.6681, 0.5585], ["Si", 0.8341, 0.9998, 0.5588], ["Si", 0.6666, 0.1652, 0.5574], ["Si", 0.8347, 0.5019, 0.5577], ["Si", 0.0005, 0.8337, 0.5592], ["Si", 0.0008, 0.3331, 0.5589], ["C", 0.1667, 0.5, 0.5444], ["C", 0.3333, 0.8333, 0.5444], ["C", 0.1667, 1.0, 0.5444], ["C", 0.3333, 0.3333, 0.5444], ["C", 0.5, 0.6667, 0.5444], ["C", 0.5, 0.1667, 0.5444], ["C", 0.6667, 0.5, 0.5444], ["C", 0.8333, 0.8333, 0.5444], ["C", 0.6667, 1.0, 0.5444], ["C", 0.8333, 0.3333, 0.5444], ["C", 0.0, 0.6667, 0.5444], ["C", 0.0, 0.1667, 0.5444], ["Si", 0.1667, 0.5, 0.5019], ["Si", 0.3333, 0.8333, 0.5019], ["Si", 0.1667, 1.0, 0.5019], ["Si", 0.3333, 0.3333, 0.5019], ["Si", 0.5, 0.6667, 0.5019], ["Si", 0.5, 0.1667, 0.5019], ["Si", 0.6667, 0.5, 0.5019], ["Si", 0.8333, 0.8333, 0.5019], ["Si", 0.6667, 1.0, 0.5019], ["Si", 0.8333, 0.3333, 0.5019], ["Si", 0.0, 0.6667, 0.5019], ["Si", 0.0, 0.1667, 0.5019], ["C", 0.1667, 0.6667, 0.4877], ["C", 0.3333, 0.0, 0.4877], ["C", 0.1667, 0.1667, 0.4877], ["C", 0.3333, 0.5, 0.4877], ["C", 0.5, 0.8333, 0.4877], ["C", 0.5, 0.3333, 0.4877], ["C", 0.6667, 0.6667, 0.4877], ["C", 0.8333, 0.0, 0.4877], ["C", 0.6667, 0.1667, 0.4877], ["C", 0.8333, 0.5, 0.4877], ["C", 0.0, 0.8333, 0.4877], ["C", 0.0, 0.3333, 0.4877], ["Si", 0.1667, 0.6667, 0.4454], ["Si", 0.3333, 0.0, 0.4454], ["Si", 0.1667, 0.1667, 0.4454], ["Si", 0.3333, 0.5, 0.4454], ["Si", 0.5, 0.8333, 0.4454], ["Si", 0.5, 0.3333, 0.4454], ["Si", 0.6667, 0.6667, 0.4454], ["Si", 0.8333, 0.0, 0.4454], ["Si", 0.6667, 0.1667, 0.4454], ["Si", 0.8333, 0.5, 0.4454], ["Si", 0.0, 0.8333, 0.4454], ["Si", 0.0, 0.3333, 0.4454], ["C", 1.0, 0.5, 0.4314], ["C", 0.1667, 0.8333, 0.4314], ["C", 0.0, 0.0, 0.4314], ["C", 0.1667, 0.3333, 0.4314], ["C", 0.3333, 0.6667, 0.4314], ["C", 0.3333, 0.1667, 0.4314], ["C", 0.5, 0.5, 0.4314], ["C", 0.6667, 0.8333, 0.4314], ["C", 0.5, 1.0, 0.4314], ["C", 0.6667, 0.3333, 0.4314], ["C", 0.8333, 0.6667, 0.4314], ["C", 0.8333, 0.1667, 0.4314], ["Si", 1.0, 0.5, 0.3889], ["Si", 0.1667, 0.8333, 0.3889], ["Si", 0.0, 0.0, 0.3889], ["Si", 0.1667, 0.3333, 0.3889], ["Si", 0.3333, 0.6667, 0.3889], ["Si", 0.3333, 0.1667, 0.3889], ["Si", 0.5, 0.5, 0.3889], ["Si", 0.6667, 0.8333, 0.3889], ["Si", 0.5, 1.0, 0.3889], ["Si", 0.6667, 0.3333, 0.3889], ["Si", 0.8333, 0.6667, 0.3889], ["Si", 0.8333, 0.1667, 0.3889], ["C", 0.1667, 0.6667, 0.3747], ["C", 0.3333, 0.0, 0.3747], ["C", 0.1667, 0.1667, 0.3747], ["C", 0.3333, 0.5, 0.3747], ["C", 0.5, 0.8333, 0.3747], ["C", 0.5, 0.3333, 0.3747], ["C", 0.6667, 0.6667, 0.3747], ["C", 0.8333, 0.0, 0.3747], ["C", 0.6667, 0.1667, 0.3747], ["C", 0.8333, 0.5, 0.3747], ["C", 0.0, 0.8333, 0.3747], ["C", 0.0, 0.3333, 0.3747], ["H", 0.1667, 0.6667, 0.3507], ["H", 0.3333, 0.0, 0.3507], ["H", 0.1667, 0.1667, 0.3507], ["H", 0.3333, 0.5, 0.3507], ["H", 0.5, 0.8333, 0.3507], ["H", 0.5, 0.3333, 0.3507], ["H", 0.6667, 0.6667, 0.3507], ["H", 0.8333, 0.0, 0.3507], ["H", 0.6667, 0.1667, 0.3507], ["H", 0.8333, 0.5, 0.3507], ["H", 0.0, 0.8333, 0.3507], ["H", 0.0, 0.3333, 0.3507], ["Si", 0.9968, 0.5005, 0.9986], ["Si", 0.167, 0.8354, 0.9999], ["Si", 0.9932, 0.994, 0.0001], ["Si", 0.1668, 0.3334, 0.0086], ["Si", 0.3258, 0.661, 0.9977], ["Si", 0.3359, 0.1679, 0.999], ["Si", 0.5004, 0.5008, 0.0002], ["Si", 0.6645, 0.8334, 0.9997], ["Si", 0.4981, 0.9978, 0.9993], ["Si", 0.6636, 0.334, 0.9987], ["Si", 0.8332, 0.663, 0.9994], ["Si", 0.8337, 0.1668, 0.9998], ["C", 0.1635, 0.666, 0.0131], ["C", 0.3331, 0.0015, 0.0141], ["C", 0.1645, 0.1635, 0.0129], ["C", 0.3337, 0.5001, 0.0147], ["C", 0.4954, 0.8291, 0.0132], ["C", 0.4987, 0.3335, 0.0141], ["C", 0.6672, 0.667, 0.0134], ["C", 0.8316, 0.0001, 0.0145], ["C", 0.6665, 0.1674, 0.0128], ["C", 0.831, 0.497, 0.014], ["C", 0.9985, 0.8318, 0.0141], ["C", 0.9998, 0.3349, 0.0141], ["Si", 0.166, 0.667, 0.0557], ["Si", 0.3338, 0.0004, 0.0561], ["Si", 0.1664, 0.1653, 0.057], ["Si", 0.3342, 0.501, 0.0573], ["Si", 0.4986, 0.8324, 0.0557], ["Si", 0.5005, 0.3331, 0.0562], ["Si", 0.6672, 0.6667, 0.056], ["Si", 0.8322, 0.9993, 0.0564], ["Si", 0.6663, 0.1665, 0.0557], ["Si", 0.8329, 0.4997, 0.0561], ["Si", 0.9991, 0.8324, 0.0563], ["Si", 0.9993, 0.334, 0.0572], ["C", 0.1667, 0.5, 0.0705], ["C", 0.3333, 0.8333, 0.0705], ["C", 0.1667, 1.0, 0.0705], ["C", 0.3333, 0.3333, 0.0705], ["C", 0.5, 0.6667, 0.0705], ["C", 0.5, 0.1667, 0.0705], ["C", 0.6667, 0.5, 0.0705], ["C", 0.8333, 0.8333, 0.0705], ["C", 0.6667, 1.0, 0.0705], ["C", 0.8333, 0.3333, 0.0705], ["C", 0.0, 0.6667, 0.0705], ["C", 0.0, 0.1667, 0.0705], ["Si", 0.1667, 0.5, 0.113], ["Si", 0.3333, 0.8333, 0.113], ["Si", 0.1667, 1.0, 0.113], ["Si", 0.3333, 0.3333, 0.113], ["Si", 0.5, 0.6667, 0.113], ["Si", 0.5, 0.1667, 0.113], ["Si", 0.6667, 0.5, 0.113], ["Si", 0.8333, 0.8333, 0.113], ["Si", 0.6667, 1.0, 0.113], ["Si", 0.8333, 0.3333, 0.113], ["Si", 0.0, 0.6667, 0.113], ["Si", 0.0, 0.1667, 0.113], ["C", 0.1667, 0.6667, 0.1271], ["C", 0.3333, 0.0, 0.1271], ["C", 0.1667, 0.1667, 0.1271], ["C", 0.3333, 0.5, 0.1271], ["C", 0.5, 0.8333, 0.1271], ["C", 0.5, 0.3333, 0.1271], ["C", 0.6667, 0.6667, 0.1271], ["C", 0.8333, 0.0, 0.1271], ["C", 0.6667, 0.1667, 0.1271], ["C", 0.8333, 0.5, 0.1271], ["C", 0.0, 0.8333, 0.1271], ["C", 0.0, 0.3333, 0.1271], ["Si", 0.1667, 0.6667, 0.1695], ["Si", 0.3333, 0.0, 0.1695], ["Si", 0.1667, 0.1667, 0.1695], ["Si", 0.3333, 0.5, 0.1695], ["Si", 0.5, 0.8333, 0.1695], ["Si", 0.5, 0.3333, 0.1695], ["Si", 0.6667, 0.6667, 0.1695], ["Si", 0.8333, 0.0, 0.1695], ["Si", 0.6667, 0.1667, 0.1695], ["Si", 0.8333, 0.5, 0.1695], ["Si", 0.0, 0.8333, 0.1695], ["Si", 0.0, 0.3333, 0.1695], ["C", 1.0, 0.5, 0.1835], ["C", 0.1667, 0.8333, 0.1835], ["C", 0.0, 0.0, 0.1835], ["C", 0.1667, 0.3333, 0.1835], ["C", 0.3333, 0.6667, 0.1835], ["C", 0.3333, 0.1667, 0.1835], ["C", 0.5, 0.5, 0.1835], ["C", 0.6667, 0.8333, 0.1835], ["C", 0.5, 1.0, 0.1835], ["C", 0.6667, 0.3333, 0.1835], ["C", 0.8333, 0.6667, 0.1835], ["C", 0.8333, 0.1667, 0.1835], ["Si", 1.0, 0.5, 0.226], ["Si", 0.1667, 0.8333, 0.226], ["Si", 0.0, 0.0, 0.226], ["Si", 0.1667, 0.3333, 0.226], ["Si", 0.3333, 0.6667, 0.226], ["Si", 0.3333, 0.1667, 0.226], ["Si", 0.5, 0.5, 0.226], ["Si", 0.6667, 0.8333, 0.226], ["Si", 0.5, 1.0, 0.226], ["Si", 0.6667, 0.3333, 0.226], ["Si", 0.8333, 0.6667, 0.226], ["Si", 0.8333, 0.1667, 0.226], ["C", 0.1667, 0.6667, 0.2401], ["C", 0.3333, 0.0, 0.2401], ["C", 0.1667, 0.1667, 0.2401], ["C", 0.3333, 0.5, 0.2401], ["C", 0.5, 0.8333, 0.2401], ["C", 0.5, 0.3333, 0.2401], ["C", 0.6667, 0.6667, 0.2401], ["C", 0.8333, 0.0, 0.2401], ["C", 0.6667, 0.1667, 0.2401], ["C", 0.8333, 0.5, 0.2401], ["C", 0.0, 0.8333, 0.2401], ["C", 0.0, 0.3333, 0.2401], ["H", 0.1667, 0.6667, 0.2641], ["H", 0.3333, 0.0, 0.2641], ["H", 0.1667, 0.1667, 0.2641], ["H", 0.3333, 0.5, 0.2641], ["H", 0.5, 0.8333, 0.2641], ["H", 0.5, 0.3333, 0.2641], ["H", 0.6667, 0.6667, 0.2641], ["H", 0.8333, 0.0, 0.2641], ["H", 0.6667, 0.1667, 0.2641], ["H", 0.8333, 0.5, 0.2641], ["H", 0.0, 0.8333, 0.2641], ["H", 0.0, 0.3333, 0.2641], ["O", 0.9513, 0.6523, 0.9086], ["Hf", 0.8531, 0.8465, 0.6821], ["O", 0.028, 0.0821, 0.7837], ["O", 0.3644, 0.4262, 0.9048], ["Sr", 0.3179, 0.035, 0.6887], ["O", 0.9682, 0.822, 0.717], ["O", 0.0176, 0.3655, 0.8039], ["O", 0.4431, 0.9216, 0.81], ["O", 0.5037, 0.9974, 0.6511], ["O", 0.6516, 0.4508, 0.9068], ["O", 0.8321, 0.6733, 0.6533], ["O", 0.3827, 0.6733, 0.8545], ["O", 0.1732, 0.6559, 0.7966], ["O", 0.711, 0.8519, 0.8455], ["Hf", 0.3637, 0.6965, 0.8093], ["O", 0.9992, 0.912, 0.8526], ["O", 0.4847, 0.2684, 0.72], ["O", 0.6982, 0.973, 0.9017], ["Hf", 0.8742, 0.9959, 0.8712], ["O", 0.4913, 0.8289, 0.7036], ["O", 0.2001, 0.2388, 0.8411], ["Hf", 0.7589, 0.631, 0.7413], ["O", 0.5109, 0.5182, 0.6505], ["O", 0.993, 0.9919, 0.6527], ["Hf", 0.3196, 0.4543, 0.8599], ["O", 0.2826, 0.9494, 0.749], ["O", 0.6732, 0.8457, 0.9634], ["O", 0.4539, 0.1777, 0.9093], ["O", 0.7372, 0.5761, 0.8108], ["O", 0.8458, 0.6557, 0.9629], ["O", 0.3762, 0.8531, 0.9071], ["Hf", 0.0618, 0.4844, 0.7626], ["O", 0.1738, 0.133, 0.7249], ["Sr", 0.1014, 0.3796, 0.9259], ["Hf", 0.0881, 0.9664, 0.7549], ["O", 0.9542, 0.5697, 0.8414], ["O", 0.9213, 0.5707, 0.767], ["Sr", 0.0378, 0.6416, 0.6892], ["O", 0.307, 0.6285, 0.9625], ["Hf", 0.3543, 0.3333, 0.7363], ["O", 0.6712, 0.6795, 0.7055], ["O", 0.1268, 0.4356, 0.8699], ["O", 0.3528, 0.4875, 0.8118], ["Hf", 0.8272, 0.0143, 0.9359], ["Hf", 0.5337, 0.413, 0.8017], ["O", 0.7707, 0.4806, 0.7178], ["Sr", 0.0331, 0.2478, 0.6931], ["Hf", 0.1522, 0.2884, 0.7969], ["O", 0.169, 0.8498, 0.9633], ["Hf", 0.1918, 0.0452, 0.8354], ["O", 0.6056, 0.2851, 0.7788], ["O", 0.8189, 0.9952, 0.7019], ["O", 0.493, 0.5004, 0.9637], ["O", 0.9652, 0.4724, 0.6524], ["Hf", 0.3449, 0.9845, 0.9319], ["O", 0.1973, 0.6486, 0.7332], ["O", 0.8882, 0.3709, 0.9006], ["Hf", 0.4756, 0.3554, 0.9329], ["O", 0.9882, 0.1353, 0.9078], ["Sr", 0.5491, 0.9612, 0.8624], ["O", 0.3416, 0.1771, 0.9621], ["O", 0.3268, 0.0221, 0.8611], ["Sr", 0.1641, 0.7427, 0.8759], ["O", 0.8994, 0.327, 0.739], ["O", 0.4899, 0.9961, 0.9633], ["O", 0.855, 0.1763, 0.9635], ["O", 0.3439, 0.6618, 0.6523], ["O", 0.666, 0.8307, 0.6532], ["O", 0.1501, 0.9134, 0.7994], ["Hf", 0.4718, 0.6357, 0.6808], ["O", 0.5587, 0.0448, 0.7541], ["O", 0.8406, 0.8434, 0.9094], ["O", 0.8738, 0.1532, 0.8469], ["O", 0.3242, 0.2437, 0.779], ["O", 0.654, 0.1766, 0.6978], ["Sr", 0.6217, 0.3902, 0.673], ["O", 0.1619, 0.9365, 0.91], ["Hf", 0.9892, 0.826, 0.9337], ["Sr", 0.7625, 0.9376, 0.794], ["O", 0.6859, 0.2595, 0.8558], ["O", 0.9824, 0.9829, 0.9633], ["O", 0.1889, 0.3884, 0.7571], ["O", 0.5581, 0.5054, 0.7594], ["O", 0.9802, 0.4816, 0.9622], ["Hf", 0.8293, 0.4681, 0.9305], ["O", 0.1702, 0.3361, 0.6516], ["O", 0.378, 0.1973, 0.651], ["O", 0.8206, 0.1512, 0.6513], ["O", 0.1686, 0.8368, 0.6539], ["Hf", 0.6619, 0.0145, 0.6794], ["O", 0.3541, 0.4715, 0.7062], ["O", 0.4347, 0.198, 0.8218], ["O", 0.884, 0.7983, 0.7724], ["Hf", 0.5065, 0.2471, 0.8657], ["Sr", 0.7615, 0.6426, 0.8666], ["Hf", 0.6884, 0.274, 0.737], ["O", 0.6556, 0.3473, 0.9618], ["Hf", 0.9593, 0.6803, 0.8034], ["O", 0.5099, 0.4318, 0.8511], ["Sr", 0.4897, 0.7187, 0.9257], ["Hf", 0.3946, 0.8217, 0.7416], ["O", 0.48, 0.7486, 0.7711], ["Hf", 0.9171, 0.3577, 0.8546], ["Hf", 0.4312, 0.0736, 0.7842]]}, "definitions": "The barrier for holes is the channel's valence edge less the insulator's, and that for electrons is the insulator's conduction edge less the channel's. By our own rule, the glass's valence edge passes over one filled level for every 20 anions, which in oxides usually puts it 0.2 to 0.7 eV under the highest, and with nitrogen can put it further. Its conduction edge passes over up to as many empty levels that are spread over fewer than ten atoms.", "run_times": ["r²SCAN and HSE06 on the channel's crystal (8 atoms): 8 s on 16 vCPUs (Intel Xeon).", "melt, quench and vibrations of the glass with PET-MAD, 6 runs (100 atoms): 2,120 to 2,501 s each on 4 vCPUs (AMD EPYC).", "r²SCAN relaxation of the glass in the DFT code, 6 runs (100 atoms): 233 to 700 s each on 16 vCPUs (AMD EPYC, Intel Xeon).", "levels of the glass in the DFT code, once with HSE06 and twice with dielectric-dependent PBE0, 6 runs (100 atoms): 541 to 2,048 s each on 16 vCPUs (AMD EPYC, Intel Xeon).", "melt and quench of the insulator on the channel with PET-MAD, 10 runs (272 atoms): 877 to 4,091 s each on 16 vCPUs (AMD EPYC).", "r²SCAN relaxation of the stack in the DFT code, 10 runs (368 atoms): 272 to 892 s each on 16 vCPUs (AMD EPYC, Intel Xeon)."]}